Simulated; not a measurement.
{"fragment": "cyclo[CCCCHCH]", "formula": "C5H2", "face": "ScSi(010)", "about": "Part of a network of reactions for the thermal atomic layer deposition of ScSi on itself. The slab was cut from the crystal at rev-vdW-DF2's lattice (a = 3.975, b = 9.870, c = 3.658 Å), and is 7.6 Å thick, with its lowest 50% of atoms held and Sc and Si outermost. In rev-vdW-DF2 it had the lowest surface energy of 26 endings of 9 low-index faces that aren't polar, each in its smallest cell, at chemical potentials midway between those of the film's equilibria with its two neighbouring solids. In rev-vdW-DF2's tests of this slab with Cl, CO and an adatom, a finer k-mesh than the energies' moved an energy of adsorption by up to 0.01 eV (0.6%), a wider cell (where the site was the same) by 0.007 eV (0.3%), and more held layers by 0.02 eV (1.1%), where the percentages are of those energies' mean size. Its low work function can bring the program's warning of density in the vacuum, but 7.5 Å more vacuum moved the energies of HN(CH₃)₂, CH₃ and Br by at most 0.001 eV (0.1% of their binding).", "method": "Plane-wave PAW DFT. rev-vdW-DF2 made the structures and vibrations, from starts that learned potentials proposed, and r²SCAN+rVV10, optB88-vdW and RPBE are single points on those structures. optB88-vdW is close kin to rev-vdW-DF2, so their agreement shows little, and RPBE has no dispersion, so it binds large fragments too weakly. A star marks what is adsorbed. Each fragment is alone in its cell on a clean face, where a film that grows is crowded and rough. Energies are electronic, with no zero-point energy unless they say so. The slab is Sc32Si32, with its lowest 32 atoms held, in a cell of 1.16 nm² by 25 Å, with a dipole correction. Its k-mesh is 2×2 shifted for structures and 3×3 for energies, which are extrapolated from a Gaussian smearing of 0.2 eV. Each energy had a search for lower electronic states. rev-vdW-DF2's also tested for a magnet, and the other methods have spin only where it found one. Free molecules and solids were relaxed in rev-vdW-DF2 too, in cells and meshes of their own, and each method has one cutoff for them and the slab. Atoms count as bonded within 1.22 times the sum of their covalent radii plus 0.1 Å, and hollows of different stacking aren't told apart. Wavenumbers are with the slab held still, so by the reduced mass the stretch of a bond to one of its atoms is too low, by up to about half where that atom is much the lighter.", "search": "The learned potential PET-MAD relaxed 112 starts, which were made by docking it at random sites. It then tried 96 changes to the lowest. Another learned potential relaxed 144 more starts. DFT relaxed 2 of the proposed structures.", "known_errors": ["Against 9 binding energies of H, O and small molecules on Ru, Rh and Ir, derived from measurements, the mean absolute error was 0.33 eV (29% of the mean size) in rev-vdW-DF2, 0.49 (43%) in r²SCAN+rVV10, 0.33 (29%) in optB88-vdW and 0.29 (25%) in RPBE. In rev-vdW-DF2, all of them were too strong. RPBE's error is mostly that of NH₃ and two alkanes, which it binds too weakly or not at all. In rev-vdW-DF2, 7 differences between them of over 0.2 eV (0.61 on average) were 25% off, and 100% had the right sign. So rev-vdW-DF2 missed our pass mark (0.2 eV and 25%, with differences under 50% off and 85% right in sign). Trends between faces are barely tested. No measured case had a halogen, a precursor or a large ligand, or was on Mo or a compound.", "A random 75 early fragments were searched again, about three times as hard and from another seed. In rev-vdW-DF2 that found a state over 0.1 eV lower (3% of a mean formation energy) in 6 of them, by at most 0.8 eV. The larger ones among them had had about 50 to 65 starts on PET-MAD, where later ones have 112."], "formation_energy_eV": {"reaction": "5 CH4(g) → cyclo[CCCCHCH]* + 9 H2(g)", "rev-vdW-DF2": 5.95, "r²SCAN+rVV10": 6.7, "optB88-vdW": 5.83, "RPBE": 7.36, "range": "1.53 eV, 24% of their mean size (0.87 eV without RPBE)", "signs": "agree"}, "in_rev-vdW-DF2": {"bonded": "C to 2 Sc and 1 Si; C to 2 Sc (×2); C to 1 Sc (×2)", "bonds_to_the_slab_Å": {"C1–Si(s)": [1.9], "C1–Sc(s)": [2.44, 2.58], "C2–Sc(s)": [2.16, 2.5], "C3–Sc(s)": [2.53], "C5–Sc(s)": [2.53], "C7–Sc(s)": [2.24, 2.51]}, "own_bonds_Å": {"C1–C2": 1.47, "C2–C3": 1.42, "C3–H4": 1.09, "C3–C5": 1.43, "C5–H6": 1.09, "C1–C7": 1.48, "C5–C7": 1.43}, "bader_charge_e": -2.45, "bader_charges_e": {"C1": -1.07, "C2": -0.54, "C3": -0.15, "H4": 0.02, "C5": -0.17, "H6": 0.01, "C7": -0.55}, "work_function_eV": {"clean": 2.93, "with_it": 3.54}, "d_band_centre_of_the_bonded_atoms_when_clean_eV": 1.38, "largest_move_of_a_slab_atom_Å": 0.4, "wavenumbers_cm-1": "125 160 218 247 286 394 587 632 795 814 848 852 959 1002 1036 1118 1181 1313 1351 3060 3078", "poses_and_their_eV_above_it_on_the_structures_mesh": [["C to 2 Sc and 1 Si; C to 2 Sc (×2); C to 1 Sc (×2)", 0.0], ["C to 4 Sc and 1 Si; C to 2 Sc (×2)", 0.24]], "structure_Å": "C1 0.00 0.00 1.07; C2 -1.15 0.63 1.74; C3 -0.56 1.56 2.63; H4 -1.12 2.20 3.31; C5 0.86 1.55 2.52; H6 1.54 2.18 3.09; C7 1.28 0.58 1.55; Si(s) 0.20 -0.21 -0.81; Sc(s) -2.40 -0.12 0.14; Sc(s) -0.02 2.31 0.27; Sc(s) 2.88 -0.09 0.12"}, "run_times": ["a search for a fragment's poses with the learned potential PET-MAD (71 atoms): 514 s on 16 vCPUs (AMD EPYC).", "relaxations with a learned potential, and not DFT (71 atoms): 20 s on one shared H100.", "rev-vdW-DF2 relaxation of a slab, 3 runs (64 to 71 atoms): 66 to 140 s each on 16 vCPUs (AMD EPYC, Intel Xeon).", "rev-vdW-DF2 single point on a slab, with a search for lower electronic states, 3 runs (64 to 71 atoms): 26 to 309 s each on 16 vCPUs (AMD EPYC, Intel Xeon).", "r²SCAN+rVV10 single point on a slab, with a search for lower electronic states, 2 runs (64 to 71 atoms): 99 to 112 s each on 16 vCPUs (AMD EPYC).", "optB88-vdW single point on a slab, with a search for lower electronic states, 2 runs (64 to 71 atoms): 34 to 48 s each on 16 vCPUs (AMD EPYC).", "RPBE single point on a slab, with a search for lower electronic states, 2 runs (64 to 71 atoms): 45 to 48 s each on 16 vCPUs (AMD EPYC, Intel Xeon).", "rev-vdW-DF2 force constants of an adsorbate by finite differences in the DFT code, 2 runs (71 atoms): 259 to 473 s each on 16 vCPUs (AMD EPYC, Intel Xeon)."]}